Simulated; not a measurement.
{"formula": "Ag2Hg3US6", "space_group": "C2/m", "property": "spin–orbit splittings at the band edges", "method": {"name": "r²SCAN with spin–orbit coupling", "program": "dft", "known_error": "In our tests on 11 semiconductors with no atom heavier than tellurium, r²SCAN's split-off energies were typically 5% under the measured ones (in Carrier and Wei, arXiv:cond-mat/0403409), while its gaps are usually too narrow, and its spin splittings have had only one test against measurement (Sakano et al., arXiv:1205.3005)."}, "notes": ["The bands, and so the gap, were made self-consistent with spin–orbit coupling, with no atom moved.", "The crystal has an inversion, which with time reversal keeps every level twofold, so no band's spins are split.", "Coordinates of k are in the reciprocal axes of the conventional cell.", "The remaining notes are on the crystal's structure and ground state.", "The ground state's two gaps alone don't show whether spin–orbit coupling has inverted the bands.", "r²SCAN+rVV10 puts Cu's and Ag's filled d levels too high, so such a compound's gap is typically 0.6 to 1.1 eV too narrow, and can close.", "With spin–orbit coupling a gap in r²SCAN+rVV10 is usually too narrow, unless the bands are inverted, so it needn't be nearer the real one than the gap without."], "caution": "Some of these results are doubtful; see the notes after them.", "values": {"r²SCAN_gap_without_the_coupling_eV": 0.43, "r²SCAN_gap_with_the_coupling_eV": 0.23, "valence_top_at": "near k = (0.76, 0, −0.24)", "conduction_bottom_at": "Γ", "valence_spin_splitting_meV": 0, "valence_spin_splitting_coefficient_α_eV_Å": 0, "conduction_spin_splitting_meV": 0, "conduction_spin_splitting_coefficient_α_eV_Å": 0}, "structure": {"cell": {"a": 7.55, "b": 10.756, "c": 6.997, "beta": 102.18}, "sites": [["Ag", "4g", 0, 0.1776, 0], ["Hg", "2c", 0, 0, 0.5], ["Hg", "4h", 0, 0.3275, 0.5], ["U", "2b", 0, 0.5, 0], ["S", "4i", 0.2265, 0, 0.1409], ["S", "8j", 0.1693, 0.3304, 0.2516]], "relaxed_in": "r²SCAN+rVV10", "starting_structure": "a calculated one from the Alexandria database"}, "ground_state": {"method": "r²SCAN+rVV10", "program": "dft", "energy_above_hull_meV_per_atom": 113, "magnetic_order": "none"}, "notes_on_the_results": {"notes": ["In so narrow a gap the coupling may have inverted the bands, which this calculation doesn't check.", "Without the coupling, neither edge is a threefold level that lies clear of the other bands, so no split-off energy is given.", "The remaining notes are on the crystal's structure and ground state.", "The crystal's relaxation moved far from the starting structure."]}, "run_times": {"this_property": ["r²SCAN single point, 2 runs (12 atoms): 8 s (36 k-points) and 18 s (144 k-points) on 4 vCPUs (Intel Xeon).", "r²SCAN single point with band energies (12 atoms, 84 k-points, bands at 148 k-points): 20 s on 16 vCPUs (Intel Xeon).", "r²SCAN single point with band energies, 2 runs (12 atoms, 84 k-points): 14 s (bands at 11 k-points) and 19 s (bands at 36 k-points) on 4 vCPUs (Intel Xeon).", "r²SCAN+SOC single point with band energies (12 atoms, 60 k-points, with a search for the band edges over many further k-points): 52 s on 16 vCPUs (Intel Xeon).", "Together these used 23 vCPU-minutes."]}}